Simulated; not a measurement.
{"formula": "La2MnScS5", "space_group": "Cmc2_1", "property": "magnetic ground state among collinear orders", "method": {"name": "r²SCAN", "program": "dft", "known_error": "On metals of V to Ni other than oxides and halides in our tests, it told rightly whether a magnet has a net moment or is an antiferromagnet in 82 of 96, made strong magnets' net moments 14% too large on average, and gave moments to 13 of 22 that have no magnetic order. Its competing phases and elements may have used any of our builds. Put on one zero, their energies agreed within 0.13 meV per atom in nine of ten, but about one magnetic run in fifty ended in another state."}, "notes": ["The moments are spins alone, and a site's is that within a sphere whose radius is about 0.4 of its atom's shortest bond.", "A label such as S3 counts that element's sites, in the structure's order.", "Plain r²SCAN's moments in the antiferromagnetic metals that we tested were about right where the measured ones are large, but 1 to 2 μB too high where those are about 2 μB or less. Plain r²SCAN also gives moments, small or large, to many metals that have no magnetic order.", "Without a U, r²SCAN can turn an insulating sulfide or selenide with moments into a metal, as r²SCAN did GaV₄S₈ in our tests, though most such metals had no gap in HSE06 either."], "caution": "Some of these results are doubtful; see the notes after them.", "structure": {"cell": {"a": 3.927, "b": 16.695, "c": 11.937}, "sites": [["La", "4a", 0, 0.114, 0], ["La", "4a", 0, 0.1338, 0.3771], ["Mn", "4a", 0, 0.4489, 0.2359], ["Sc", "4a", 0, 0.2022, 0.6713], ["S", "4a", 0, 0.0505, 0.6305], ["S", "4a", 0, 0.288, 0.0249], ["S", "4a", 0, 0.3124, 0.3212], ["S", "4a", 0, 0.3561, 0.6845], ["S", "4a", 0, 0.4947, 0.9138]], "relaxed_in": "r²SCAN", "starting_structure": "a calculated one from the Alexandria database"}, "values": {"magnetic_order": "antiferromagnetic", "kind_of_order_is_decided_in_this_method": true, "net_moment_μB_per_formula_unit": 0.0, "site_moments_μB": {"Mn": [3.93, -3.93], "S3": [0.04, -0.04], "S5": [0.03, -0.03]}, "list_of_orders": [{"order": "the ground state's order (spins opposed in all of the Mn–Mn pairs at 3.95 Å, half at 6.20 Å and half at 8.58 Å)", "energy_meV_per_magnetic_atom": -34}, {"order": "spins opposed in all of the Mn–Mn pairs at 3.95 Å, none at 6.20 Å and half at 8.58 Å", "energy_meV_per_magnetic_atom": -31}, {"order": "spins opposed in all of the Mn–Mn pairs at 3.95 Å, all at 6.20 Å and half at 8.58 Å", "energy_meV_per_magnetic_atom": -24}, {"order": "spins opposed in none of the Mn–Mn pairs at 3.95 Å, none at 6.20 Å and all at 8.58 Å", "energy_meV_per_magnetic_atom": -0.6}, {"order": "parallel spins", "energy_meV_per_magnetic_atom": 0}]}, "ground_state": {"method": "r²SCAN", "program": "dft", "energy_above_hull_meV_per_atom": 33}, "notes_on_the_results": {"notes": ["By their coarse meshes of k-points, the list's energies can be several meV off.", "Spins are opposed in all of the Mn–Mn pairs at 3.93 Å. The spins form (111) layers 1.4 to 2.2 Å apart, two up and two down.", "This is the lowest state found from nine collinear starts. The list's distances and energies, per Mn, are from rougher runs with fewer k-points, on the structure relaxed from parallel spins. With the two compared states relaxed and with the full k-points, this state lies 41 meV per Mn below parallel spins. The list leaves out further states, from +5.4 up."]}}